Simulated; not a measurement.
{"material": "amorphous Zn₃₂Al₂₅In₂₅Zr₁₈ oxide", "nominal_atomic_percent": {"Al": 10.29, "In": 10.29, "O": 58.85, "Zn": 13.17, "Zr": 7.41}, "how_its_cells_were_made": "The learned potential PET-MAD-S 1.6 cooled 6 melts of about 99 atoms (starting temperature 3100 to 3700 K) at 69 to 81 K/ps, with its pressure corrected to DFT's, to 45% of their starting temperature, and then to 300 K in a few ps. VASP, in r²SCAN+rVV10 without spin, then relaxed each glass's atoms and volume at 0 K. Springs kept the hot anions from pairing. So fast a quench leaves more disorder than a real glass has, and the composition may really crystallise or unmix.", "cells": 6, "density": {"method": "The volume that VASP's r²SCAN+rVV10 gave after the learned potential's quench.", "known_error": "It was 4% from the measured density (root mean square) in 45 oxide glasses and dense films.", "g_per_cm3": 5.27}, "thermal_conductivity": {"method": "Calculated by the harmonic theory of Allen and Feldman, in r²SCAN+rVV10 without spin, by our plane-wave PAW DFT code. That relaxed each cell's atoms again at its volume, to 0.003 eV/Å, and found its force constants by perturbation theory, at 500 eV and Γ. They were interpolated to 4×4×4 wavevectors, with the long-ranged forces of the Born charges. A mode's diffusivity sums its couplings to the others by the heat flux, and we gave that sum's delta function a Gaussian's standard deviation of 1.1 to 1.2 meV, which is four spacings of the lower half of the modes. The modes have Bose–Einstein statistics, and the structure is frozen at every temperature. Anharmonicity, the long free paths of sound waves, any electrons' heat and a film's interfaces are left out.", "known_error": "It usually reads low, and it failed its check on films. For about 55 bulk oxide glasses at room temperature, it gave a median 0.8 of the measured value, and 0.65 to 1.1 for eight in ten. About a quarter of those were measured as diffusivities, which we multiplied by our own heat capacities. For 19 oxide and nitride films the median was 0.8 too, but that range was 0.5 to 1.6, and it predicted the changes between one laboratory's films no better than assuming none. In–Zn and In–Ga–Zn oxides read 0.45 to 0.75, and no oxide of Hf or Zr could be checked. Other temperatures are nearly unchecked, and the cold values can be much lower still, as Si₃N₄'s was at 100 K.", "numerical_tests": "In tests on three to fourteen oxide cells each, other k-points, a higher cutoff or HSE06 moved the value at 300 K by under 2%. Twice the atoms moved Al₂O₃'s by 2%, and SiO₂'s by −1 ± 8%. VASP's force constants, with our own sum, agreed within 3% in two cells.", "cautions": ["Some of these results are doubtful; see the notes after them."], "at_300_k_w_per_m_k": 0.818, "its_standard_error_over_the_cells": 0.007, "by_cell_at_300_k_w_per_m_k": {"1": 0.797, "2": 0.825, "3": 0.801, "4": 0.82, "5": 0.842, "6": 0.821}, "thermal_diffusivity_at_300_k_mm2_per_s": 0.325, "by_temperature_w_per_m_k": {"100 K": 0.425, "150 K": 0.578, "200 K": 0.687, "250 K": 0.763, "300 K": 0.818, "400 K": 0.885, "500 K": 0.922, "600 K": 0.944}, "notes_on_the_results": {"cautions": ["In cell 2, the Bragg reflections are near or over our limit for a glass, so there may be some crystalline order."]}}, "minimum_thermal_conductivity": {"method": "Cahill and Pohl's formula, for comparison, with the speeds of sound from Voigt's averages of VASP's r²SCAN+rVV10 elastic constants. For those a learned potential proposed how the ions follow a strain.", "known_error": "For about 75 oxides and nitrides, the value at 300 K was a median 1.0 times the measured one, and 0.7 to 1.6 for eight in ten. Such cells' Young's moduli average about a fifth under the measured ones, so the speeds are probably a tenth low.", "longitudinal_and_transverse_speeds_km_per_s": [5.46, 2.8], "at_300_k_w_per_m_k": 1.0, "at_high_temperature_w_per_m_k": 1.1}, "thermodynamics": {"method": "Our harmonic sums over the same r²SCAN+rVV10 modes of our DFT code, at constant volume.", "known_error": "They weren't checked against measurements. They leave out anharmonicity, expansion, the glass transition and the configurational entropy.", "heat_capacity_j_per_g_k": {"100 K": 0.201, "150 K": 0.299, "200 K": 0.377, "250 K": 0.435, "300 K": 0.477, "400 K": 0.532, "500 K": 0.564, "600 K": 0.583}, "vibrational_entropy_at_300_k_j_per_k_and_mole_of_atoms": 20.0, "zero_point_energy_mev_per_atom": 68.6}, "vibrations": {"method": "Our sums over the same harmonic r²SCAN+rVV10 modes and Allen–Feldman diffusivities of our DFT code, with the cells pooled. A participation ratio is 1 where all atoms share a mode's energy equally.", "known_error": "They weren't checked against measurements. In four cells of various glasses, VASP's wavenumbers agreed within about 5 cm⁻¹ (root mean square). So small a cell describes the lowest band poorly, and overstates a localised mode's participation ratio.", "columns": ["per cent of the modes", "their mean diffusivity in mm²/s", "per cent of the conductivity at 300 K", "their mean participation ratio at Γ", "per cent of the infrared intensity at Γ, by the Born charges of every cell"], "by_wavenumber_per_cm": {"0 to 50": [1.5, 0.874, 5.4, 0.12, 0.2], "50 to 100": [7.8, 0.474, 14.9, 0.24, 1.2], "100 to 150": [10.5, 0.405, 16.9, 0.29, 2.1], "150 to 200": [9.1, 0.368, 12.9, 0.36, 3.6], "200 to 250": [8.0, 0.321, 9.5, 0.4, 4.5], "250 to 300": [7.5, 0.284, 7.5, 0.4, 7.5], "300 to 350": [7.1, 0.266, 6.3, 0.38, 7.9], "350 to 400": [7.1, 0.26, 5.8, 0.35, 10.3], "400 to 450": [6.7, 0.254, 5.0, 0.33, 10.2], "450 to 500": [6.3, 0.247, 4.2, 0.3, 11.5], "500 to 550": [5.9, 0.247, 3.6, 0.28, 9.2], "550 to 600": [5.0, 0.249, 2.8, 0.25, 7.5], "600 to 650": [4.4, 0.211, 1.9, 0.21, 5.1], "650 to 700": [3.5, 0.189, 1.2, 0.17, 4.7], "700 to 750": [3.3, 0.176, 1.0, 0.14, 5.0], "750 to 800": [2.8, 0.139, 0.6, 0.12, 3.6], "800 to 850": [2.1, 0.139, 0.4, 0.09, 3.4], "850 to 900": [1.0, 0.099, 0.1, 0.06, 1.4], "900 to 950": [0.4, 0.06, 0.0, 0.03, 1.0], "1000 to 1050": [0.1, 0.01, 0.0, 0.02, 0.2]}}, "dielectric_response": {"method": "Perturbation theory in r²SCAN+rVV10 by our DFT code, on a shifted 2×2×2 mesh, with the ions' part from the harmonic modes at Γ. One soft mode can dominate that part in a cell, so these are medians over every cell.", "known_error": "These weren't themselves checked against measurements. In 356 oxide cells both constants were a median 2% above those of a method in VASP, whose static constant erred by about 25% against measured oxides. That one was 1.6 to 1.8 times too high for five of nine films with much La or Zr, and only 0.4 to 0.6 of the four highest measured constants, those of Nb₂O₅, SrTa₂O₆, LaLuO₃ and a bismuth borate.", "electronic_dielectric_constant": 3.89, "static_dielectric_constant": 15.4, "mean_born_charges_e": {"Al": 2.79, "In": 3.24, "O": -2.15, "Zn": 2.12, "Zr": 4.83}}, "run_times": ["r²SCAN+rVV10 relaxation, perturbation theory with a field and Allen–Feldman sums in our DFT code, 6 runs (97 to 102 atoms): 432 to 611 s each on 16 vCPUs (AMD EPYC)."]}